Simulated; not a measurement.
{"formula": "Mg2Ni2In", "space_group": "Immm", "property": "optical response and colour of a metal", "method": {"name": "r²SCAN", "program": "dft", "known_error": "In our tests on 21 metals, its reflectance near 633 nm missed the measured one by 4 percentage points in the median, but by 19 to 28 in copper, TiN and AuAl₂, and in an earlier test by 38 in VN."}, "notes": ["The spectrum is that of independent particles, without local fields or spin–orbit coupling. The free electrons' damping isn't calculated, but taken as 0.1 eV. The transitions between bands are smeared by 0.1 eV, and their lifetimes, which would smooth peaks and dips, are left out.", "A reflectance is a flat surface's at normal incidence, and the colour is that of its mirror reflection in daylight. They and ε are means over polarisations. The film is free-standing and has that mean ε, and the sunlight is AM1.5G. The sphere is far smaller than the wavelength, and a value for a range is a mean over photon energy. The dip is the lowest clear local minimum from 390 to 750 nm, and its place is only rough.", "The lowest plasmon is taken as the first energy at which ε₁ rises through zero with an ε₂ under 2, or under 5 if that zero is sharp. The strongest peak of energy loss can lie far higher. Over 8 eV ε₁ often grazes zero, so the plasmon can be many eV wide, and another zero could have counted. Its energy hasn't been tested against measurement."], "structure": {"cell": {"a": 4.15, "b": 5.308, "c": 7.448}, "sites": [["Mg", "4i", 0, 0, 0.3027], ["Ni", "4g", 0, 0.2808, 0], ["In", "2b", 0, 0.5, 0.5]], "relaxed_in": "r²SCAN", "starting_structure": "a calculated one from the Alexandria database"}, "values": {"unscreened_plasma_energy_of_free_electrons_eV": 5.53, "least_unscreened_plasma_energy_over_polarisations_eV": 4.26, "polarisation_of_plasmon_and_onset": "along a", "lowest_plasmon_eV": 13.15, "interband_onset_eV": null, "reflectance_percent": {"450 nm": 48, "550 nm": 54, "633 nm": 57, "650 nm": 57}, "permittivity_at_633_nm": {"ε1": -2.8, "ε2": 15}, "dip_in_reflectance": {"wavelength_nm": 440, "reflectance_percent": 47}, "interband_ε2": {"0.5 eV": 83, "0.75 eV": 23, "1 eV": 16, "1.25 eV": 18, "1.5 eV": 17, "2 eV": 15, "3 eV": 18, "5 eV": 5.2}, "plasmonic_quality_−ε1/ε2_at_633_nm": 0.19, "colour_CIELAB": {"L*": 78, "a*": 2, "b*": 5, "C*": 5}, "sunlight_absorbed_by_an_opaque_piece_percent": 38, "daylight_through_a_10_nm_film_percent": 30, "width_of_hyperbolic_range_eV": 0.0, "absorption_of_a_small_sphere_in_water_um2_per_um3": {"400 to 700 nm": 17, "700 to 1350 nm": 5.8}, "mean_interband_ε2_from_800_to_2500_nm": 25}, "ground_state": {"method": "r²SCAN", "program": "dft", "energy_above_hull_meV_per_atom": 39, "magnetic_order": "none"}, "notes_on_the_results": {"notes": ["The free electrons' plasma energy is 5.53 eV (6.6 along a, 4.3 along b and 5.4 along c). The plasmon is given for light polarised along a, where the crystal conducts best. That polarisation's ε₁ first rises through zero at 2.79 eV, but with an ε₂ of 10 that is too damped to count as a plasmon. The lowest zero that is sharp, or has little loss, is the plasmon at 13.15 eV.", "Up to 8 eV, the mean ε₂ of the transitions between bands has a local peak of 18 at 3.1 eV. For light polarised along a, the ε₂ of the transitions between bands is already over 1 at 0.3 eV, the lowest energy that is looked at, so no onset is given. A clear window, in which it stays under 1 just above the plasmon, is looked for only where the plasmon lies under 5 eV.", "At 633 nm, by axis, ε is −11 + 11i along a, 3.3 + 19i along b and −0.48 + 16i along c. Depending on the polarisation, it reflects 70% along a, 50% along b and 51% along c, a contrast of 20 points.", "The absorption of a small sphere of it in water has no strong, clear peak between 0.5 and 5 eV, but rises to 103 μm² per μm³ by 5 eV. The sphere's plasmon needs ε₁ near −3.5 and a small ε₂.", "From 1.06 eV to 2.93 eV, ε₁ is negative for one polarisation and positive for another, and that is the widest of several such stretches. But to count as hyperbolic it has to be larger in size than ε₂ in both, and no such range is 0.05 eV wide. Within that stretch it comes nearest at 2.48 eV, where ε is −2.6 + 9.4i along a, 4.8 + 18i along b and −1.6 + 14i along c."]}, "run_times": {"this_property": ["r²SCAN single point with independent-particle optics (5 atoms, 768 k-points, 384-point k-mesh for the optics, 72 bands, k·p interpolation between the k-points): 79 s on 4 vCPUs (Intel Xeon)."]}}